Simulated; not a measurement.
{"formula": "Mg4Pt5Ga", "space_group": "P4/mmm", "property": "plasma frequency and Fermi velocity", "method": {"name": "r²SCAN", "program": "The DFT code and BoltzTraP2 26.3.1", "known_error": "In our tests on 28 metals, its plasma frequencies missed the measured ones by 13% in the median and were mostly too high, most of all in the magnets Fe and FeSn, at 1.7 and 2.6 times the measured."}, "notes": ["BoltzTraP2 interpolated the bands from 2208 irreducible k-points. The sums over the Fermi surface are at 300 K, without spin–orbit coupling. The plasma frequency is Drude's, unscreened. All electrons are taken to have one mean free path λ, which isn't calculated. Correlations that make electrons heavier are left out."], "values": {"plasma_frequency_eV": 5.94, "rms_fermi_velocity_1e5_m_per_s": 8.38, "resistivity_times_mean_free_path_1e-16_ohm_m2": 13.9, "lowest_plasma_frequency_eV": 5.84, "highest_plasma_frequency_eV": 5.98, "resistivity_times_mean_free_path_along_best_axis_1e-16_ohm_m2": 13.2, "resistivity_times_mean_free_path_along_worst_axis_1e-16_ohm_m2": 15.7}, "structure": {"cell": {"a": 2.957, "c": 17.548}, "sites": [["Mg", "2g", 0, 0, 0.1002], ["Mg", "2g", 0, 0, 0.3008], ["Pt", "1c", 0.5, 0.5, 0], ["Pt", "2h", 0.5, 0.5, 0.2007], ["Pt", "2h", 0.5, 0.5, 0.4089], ["Ga", "1b", 0, 0, 0.5]], "relaxed_in": "r²SCAN", "starting_structure": "a calculated one from the Alexandria database"}, "ground_state": {"method": "r²SCAN", "program": "dft", "energy_above_hull_meV_per_atom": 30, "magnetic_order": "none"}, "notes_on_the_results": {"notes": ["The plasma frequency is 5.98 eV in the ab plane and 5.84 along c, with a root mean square of 5.94. On their own k-mesh, these sums have 0.29 states per eV and atom at the Fermi level.", "The resistivity times λ is 13.2 × 10⁻¹⁶ Ω m² in the ab plane and 15.7 along c, with a harmonic mean of 13.9."]}, "run_times": {"this_property": ["r²SCAN single point with band energies (10 atoms, 507 k-points, bands at 63 k-points): 20 s on 4 vCPUs (AMD EPYC).", "r²SCAN single point with band energies, 9 runs (10 atoms, 507 k-points): from 11 s (bands at 156 k-points) to 55 s (bands at 1,104 k-points) on 16 vCPUs, summing to 2.9 min.", "BoltzTraP2, band interpolation and Boltzmann transport, 5 runs (10 atoms): from 17 s (10 bands, 867 irreducible k-points) to 58 s (10 bands, 2,208 irreducible k-points) on 4 vCPUs (AMD EPYC), summing to 2.4 min.", "Together these used 57 vCPU-minutes."]}}